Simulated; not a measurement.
{"formula": "Mg4TiN4", "space_group": "P-1", "property": "point defect", "of": {"defect": "Al on Mg's site", "site": ["Mg", "2i", 0.2548, 0.7401, 0.5028]}, "method": {"name": "HSE06 supercell at one k-point, with the atoms held where r²SCAN left them after a search in PBEsol, and corrected for its size", "program": "VASP 6.6.1, with our DFT code for the band gap and the permittivities, and pydefect 0.10.1 for the correction"}, "notes": ["Only the nearest neighbours are listed, so longer bonds may be left out.", "The remaining notes are on the crystal's structure and ground state.", "The gap in r²SCAN is typically 20 to 30% too narrow, by our tests."], "caution": "Some of these results are doubtful; see the notes after them.", "values": {"host_band_gap_eV": 2.78, "stable_charges": [1, 0], "transition_levels": [{"charges": "+1/0", "above_valence_band_eV": 2.74, "below_conduction_band_eV": 0.04, "kind": "shallow donor"}]}, "structure": {"cell": {"a": 5.424, "b": 5.443, "c": 8.218, "alpha": 70.68, "beta": 83.59, "gamma": 68.87}, "sites": [["Mg", "2i", 0.2267, 0.3235, 0.2957], ["Mg", "2i", 0.2366, 0.5549, 0.9259], ["Mg", "2i", 0.242, 0.9793, 0.0867], ["Mg", "2i", 0.2548, 0.7401, 0.5028], ["Ti", "2i", 0.2222, 0.1072, 0.7301], ["N", "2i", 0.0063, 0.9148, 0.696], ["N", "2i", 0.01, 0.309, 0.8792], ["N", "2i", 0.3404, 0.3196, 0.5267], ["N", "2i", 0.4929, 0.8088, 0.8915]], "relaxed_in": "r²SCAN", "starting_structure": "a calculated one from the Materials Project"}, "ground_state": {"method": "r²SCAN", "program": "our DFT code", "energy_above_hull_meV_per_atom": 34, "magnetic_order": "none"}, "notes_on_the_results": {"notes": ["Charges from +1 to −1 were calculated, in a supercell of 72 atoms whose images lie 10.2 Å apart. There, at one mean-value k-point, away from Γ, VASP relaxed 13 defect structures with PBEsol, and then, with r²SCAN, the best at each charge that the defect held. A relaxation stops, often at its first step in the second functional, once it is predicted to gain under 4 meV more in the first or 8 meV in the second, and that gain is counted. One that runs out of steps may have up to 50 meV left. The size correction (after Kumagai and Oba) uses a static permittivity of 11.7 to 13.0 by axis. Of three sites it is on the one that is lowest at a charge of +1, by 0.43 and 0.59 eV in PBEsol. Its other charges were started only there, and on another site its levels may differ. Of the four sites that Mg has, only three were calculated.", "VASP then ran HSE06 on two of the defect's structures and on the perfect cell, with the atoms held. Those are the states that were stable in r²SCAN or might become so, and the hybrid hasn't tested any other charge. The valence-band top is the perfect cell's highest level, moved by r²SCAN's step from its k-point to the true top, and the gap of 2.8 eV is HSE06's by our DFT code.", "As the Fermi level rises through the gap, the defect's charge goes from +1 to 0. (+1/0) is shallow: no deeper state of its electron was found, and a hydrogen-like model with a calculated band mass of 0.48 free-electron masses binds it by roughly 0.043 eV. No negative state was found to be stable in the gap.", "Counting from the valence-band top, the study from r²SCAN's energies, in the same gap, has (+1/0) shallow, about 0.043 eV from the conduction-band bottom by a hydrogen-like model.", "At a charge of +1, it has 4 N at 1.91 to 2.00 Å, where Mg had 4 N at 2.10 to 2.20 Å.", "In HSE06 some of the charge is in a band at a charge of 0, so that state is left out.", "At a charge of −1 the extra electrons spread widely from each of the search's usual starting structures that settled in PBEsol, whose conduction band lies too low. So four distorted starting structures were relaxed again at a k-point where that band lies 0.61 eV higher. The lowest structure that kept those electrons localised was relaxed in r²SCAN at the usual k-point, and kept them there too.", "These further numbers aren't settled. A state at a charge of 0 isn't counted, since some of the charge is in a band. If it is counted, then by HSE06's own states, at +1 and 0, (+1/0) lies 0.01 eV inside the conduction band. The energy of so spread an electron depends on the cell. At its one k-point, the perfect crystal's lowest empty level lies 0.42 eV above the conduction-band bottom, and the electron gains up to 0.15 eV by exchange with itself.", "A shallow level's depth isn't the hybrid's own, since the model takes its mass and permittivity from the study in r²SCAN. HSE06 often makes so wide a gap too narrow, by a few tenths of an eV or, in the widest, by over 2 eV, so levels may lie further from one edge or both than is given, and one just inside the true gap may be missed."], "on_the_method": {"known_error": "Twenty donors' levels were 0.13 eV from measured ones on average, but the eight deeper than 0.1 eV were 0.3 off and the worst 1.2."}}, "run_times": {"this_property": ["Our DFT code, r²SCAN single point (18 atoms, 60 k-points): 14 s on 4 vCPUs (Intel Xeon 6975P-C).", "Our DFT code, HSE06 single point with band energies (18 atoms, 60 k-points, bands at 1 k-point): 93 s on 16 vCPUs (Intel Xeon).", "Our DFT code, r²SCAN single point with band energies (18 atoms, 120 k-points, bands at 4 k-points): 26 s on 4 vCPUs (Intel Xeon Platinum 8488C).", "Our DFT code, r²SCAN DFPT Γ-point phonons, permittivity and Born charges with their ground state (18 atoms, 75 k-points, further k-points of its own for the field's response): 61 s on 16 vCPUs (AMD EPYC).", "pydefect, finite-size charge corrections, 14 runs: 3 to 4 s each on 4 vCPUs (AMD EPYC), summing to 45 s.", "Its runs, timed or not, include those on the perfect crystal, and the semilocal search for the defect's structures."]}}